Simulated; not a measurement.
{"title": "Zn(C₂H₅)₂(g) + NH₂* → NH(ZnC₂H₅)* + C₂H₆(g), at a surface Ga atom on otherwise H-covered GaN(0001)", "sort": "exchange with a surface group", "process": "epitaxy on GaN from the vapour, or its doping, pretreatment or contamination", "equation": "Zn(C₂H₅)₂(g) + NH₂* → NH(ZnC₂H₅)* + C₂H₆(g)", "surface": "H-covered GaN(0001): the face that ends in Ga. Three top atoms in four bear H, except at the reacting site. The site is two neighbouring top atoms (Ga and Ga), of which the first bears NH₂ and the second H. The step takes place at the first of those two atoms. In the equation, * marks a group on the surface.", "molecules": ["diethylzinc"], "series": [{"series": "exchange with a surface group, as the reaction changes (crystal: GaN; face: (0001); cover of the other sites: H; other atom's group: H; at a surface Ga atom, with one top atom in four uncovered)", "what_changes": "the reaction", "here": "Zn(C₂H₅)₂(g) + NH₂* → NH(ZnC₂H₅)* + C₂H₆(g)"}, {"series": "exchange with a surface group, as the crystal changes (reaction: Zn(C₂H₅)₂(g) + NH₂* → NH(ZnC₂H₅)* + C₂H₆(g); face: (0001); cover of the other sites: H; other atom's group: H)", "what_changes": "the crystal", "here": "GaN, at a surface Ga atom, with one top atom in four uncovered"}], "method": {"slab": "The slab has 8 atomic layers, and was built at the bulk's r²SCAN+rVV10 lattice constants. Its lowest two layers are held, as is the underside's ending of H on three dangling bonds in four and BF₃ on the fourth. The top's reconstruction and cover were chosen, and weren't tested against others. For this record DFT relaxed all but the 45 held atoms of the slab's 128 (Ga₄₈B₃N₄₉H₁₉F₉), in a periodic cell of 11.01 by 11.01 Å at 120° (1.05 nm²) that is 30 Å high.", "dft": "Plane-wave PAW DFT in our DFT code, with a cutoff of 570 eV (around which the plane waves fade out), a 2×2 mesh of k-points shifted from Γ by 0.5 and 0.5 of a step, Gaussian smearing of 0.02 eV and a dipole correction. Each gas is one molecule in a box, at the same cutoff. Structures were converged on r²SCAN+rVV10's own forces, to 0.03 eV/Å unless a doubt says otherwise, by our optimiser, in which a learned potential only chooses the next point. Each energy is then a single point with a search for lower electronic states, magnetic ones included. The values in HSE06-D3(BJ), rev-vdW-DF2, RPBE and ωB97M-V are such single points on r²SCAN+rVV10's structures, and not those methods' own minima or saddles. RPBE has no dispersion term, so can put a state that dispersion binds, as it does a large adsorbed molecule, far too high.", "search": "Paths were searched with the potential PET-MAD (PET-MAD-S 1.6, learned from r²SCAN without spin), with D3(BJ) added. From 2 choices of reacting atoms it relaxed 112 poses with the bonds half made, tried to climb from 22 of them to saddles, and drove the bonds from 26 other starts, and found 4 paths, repeats included. 3 of the lowest paths were then tried in DFT. The record gives one that runs downhill from the gas if there is one, and otherwise the lowest, preferring those without side reactions. Each saddle has a negative curvature in DFT, and was followed down on both sides. A lower path, or another reaction altogether, may exist. Any barrier between the gas and the path's start wasn't searched for in DFT.", "zero_point_terms": "They are harmonic, from the vibrations of 19 atoms at and around the reacting bonds, with all the others held. Each is for r²SCAN+rVV10's own states, and needn't suit a method whose value is between others.", "warnings": "The optimiser's points go through the program's interface for dynamics, which can warn of a trajectory's energy whenever the search jumps to an unrelated structure. A real change of electronic state at a given structure shows against its single point, and is then listed as a doubt."}, "known_errors": ["This sort of step hasn't been checked against measurements. Where 17 of our saddles' energies from the gas were set against experiments, mostly for small molecules on silicon and metals, r²SCAN+rVV10 was off by 0.38 eV on average (70% of their mean size), and too low in 16. On the same structures the error was 0.30 eV (55%) in rev-vdW-DF2, 0.28 eV (51%) in RPBE.", "In 94 random steps of this kind, a second search with two to four times the tries found a path more than 0.1 eV lower, or one with no barrier, in 6, where barriers averaged 1.0 eV. Six slower ones hadn't ended, and neither search can find a mechanism that wasn't among its routes.", "On our structures, mostly of non-metals, VASP's single points repeated 133 of r²SCAN+rVV10's barriers to 0.008 eV on average (1% of their mean size), and 159 reaction energies to 0.012 eV (1%). A finer k-mesh moved such values by under 0.01 eV on average (under 1%), and by 0.17 eV at most.", "Energies are electronic ones, extrapolated to no smearing, with no zero-point, thermal or entropy terms and no spin–orbit coupling. They hold for this slab and coverage, and the slab's size wasn't varied for this case."], "doubts": ["Some of these results are doubtful; see the notes after them."], "reacting_bonds": {"site_and_mechanism": "the two bonds swap partners", "bonds_to_form": ["Zn129–N126", "C130–H128"], "bonds_to_break": ["Zn129–C130", "N126–H128"]}, "outcome": "One saddle was found on the path. The path's largest rise is from the path's start to the products apart.", "values": [{"quantity": "barrier, for a later part of the step", "definition": "The energy of the saddle less that of the path's start.", "eV": {"r²SCAN+rVV10": 1.62, "HSE06-D3(BJ)": 1.73, "rev-vdW-DF2": 1.51, "RPBE": 1.3, "ωB97M-V": 1.8}, "agreement": "The slab's 4 methods with dispersion span 0.29 eV, or 18% of r²SCAN+rVV10's value.", "zero_point_term_to_add_eV": {"r²SCAN+rVV10": -0.15}}, {"quantity": "saddle's energy from the gas, for a later part of the step", "definition": "The energy of the saddle less that of the reactants apart. It's negative where the saddle lies below the gas's level.", "eV": {"r²SCAN+rVV10": -0.87, "HSE06-D3(BJ)": -0.9, "rev-vdW-DF2": -0.55, "RPBE": 0.59, "ωB97M-V": -0.67}, "agreement": "The slab's 4 methods with dispersion agree on the sign, and span 0.35 eV, or 40% of r²SCAN+rVV10's value. RPBE, without dispersion, has the opposite sign to r²SCAN+rVV10.", "zero_point_term_to_add_eV": {"r²SCAN+rVV10": -0.09}}, {"quantity": "reverse barrier, for a part of the step", "definition": "The energy of the saddle less that of the path's end.", "eV": {"r²SCAN+rVV10": 0.38, "HSE06-D3(BJ)": 0.41, "rev-vdW-DF2": 0.42, "RPBE": 0.59, "ωB97M-V": 0.58}, "agreement": "The slab's 4 methods with dispersion span 0.20 eV, or 53% of r²SCAN+rVV10's value.", "zero_point_term_to_add_eV": {"r²SCAN+rVV10": -0.09}}, {"quantity": "largest rise", "definition": "Each method's own largest rise from one state to a later one, between the reactants and the products, among the states that it calculated. In r²SCAN+rVV10 it's from the path's start to the products apart.", "eV": {"r²SCAN+rVV10": 1.77, "HSE06-D3(BJ)": 1.87, "rev-vdW-DF2": 1.51, "RPBE": 1.3, "ωB97M-V": 1.8}, "agreement": "The slab's 4 methods with dispersion span 0.36 eV, or 20% of r²SCAN+rVV10's value.", "zero_point_term_to_add_eV": {"r²SCAN+rVV10": -0.1}}, {"quantity": "adsorption energy", "definition": "The energy of the adsorbed complex less that of the reactants apart. It's negative where the gas binds. The value includes a change of the surface's own, in which Ga1–N126 parted. Only places near the reacting sites were searched.", "eV": {"r²SCAN+rVV10": -0.79, "HSE06-D3(BJ)": -0.87, "rev-vdW-DF2": -0.47, "RPBE": 0.56, "ωB97M-V": -0.8}, "agreement": "The slab's 4 methods with dispersion agree on the sign, and span 0.40 eV, or 51% of r²SCAN+rVV10's value. RPBE, without dispersion, has the opposite sign to r²SCAN+rVV10.", "zero_point_term_to_add_eV": {"r²SCAN+rVV10": -0.01}}, {"quantity": "reaction energy", "definition": "The energy of the products apart less that of the reactants apart. It's negative where the step releases energy. The surface after was relaxed from this path's end, and may not be in its lowest form.", "eV": {"r²SCAN+rVV10": -0.72, "HSE06-D3(BJ)": -0.76, "rev-vdW-DF2": -0.59, "RPBE": -0.36, "ωB97M-V": -0.68}, "agreement": "The slab's 4 methods with dispersion agree on the sign, and span 0.17 eV, or 24% of r²SCAN+rVV10's value. RPBE, without dispersion, has the same sign as r²SCAN+rVV10.", "zero_point_term_to_add_eV": {"r²SCAN+rVV10": -0.04}}, {"quantity": "reaction energy to the lowest product found", "definition": "The same equation's energy, to the lowest product of a separate search over sites and conformers, which a learned potential proposed and DFT relaxed. No path to that product was calculated. This case's series take this value. In it N126 is bonded to H127, Zn129, Ga6 and Ga1; Zn129 is bonded to N126, H119 and C137.", "eV": {"r²SCAN+rVV10": -1.13, "HSE06-D3(BJ)": -1.19, "rev-vdW-DF2": -0.99, "RPBE": -0.68, "ωB97M-V": -1.05}, "agreement": "The slab's 4 methods with dispersion agree on the sign, and span 0.20 eV, or 18% of r²SCAN+rVV10's value. RPBE, without dispersion, has the same sign as r²SCAN+rVV10."}, {"quantity": "reaction energy before anything leaves", "definition": "The energy of the path's end less that of the reactants apart.", "eV": {"r²SCAN+rVV10": -1.25, "HSE06-D3(BJ)": -1.31, "rev-vdW-DF2": -0.97, "RPBE": 0.0, "ωB97M-V": -1.25}, "agreement": "The slab's 4 methods with dispersion agree on the sign, and span 0.34 eV, or 27% of r²SCAN+rVV10's value.", "zero_point_term_to_add_eV": {"r²SCAN+rVV10": 0.0}}, {"quantity": "desorption energy of what leaves", "definition": "The energy of the products apart less that of the path's end. It includes the surface's relaxation afterwards, and no barrier to it was searched for.", "eV": {"r²SCAN+rVV10": 0.53, "HSE06-D3(BJ)": 0.55, "rev-vdW-DF2": 0.38, "RPBE": -0.36, "ωB97M-V": 0.57}, "agreement": "The slab's 4 methods with dispersion agree on the sign, and span 0.19 eV, or 36% of r²SCAN+rVV10's value. RPBE, without dispersion, has the opposite sign to r²SCAN+rVV10.", "zero_point_term_to_add_eV": {"r²SCAN+rVV10": -0.04}}], "notes": ["No rate is given, since the barrier or the vibrations that were calculated don't support one."], "states": {"about": "All of these are r²SCAN+rVV10's, unless a key names another method. An atom's number is its place in the cell, and a bonded neighbour is any atom within about 1.3 times the sum of the covalent radii, which at a saddle can be a mere contact. Energies count from the surface before the step, with any arriving gas far away. An imaginary wavenumber is from DFT's curvature along a direction that the optimiser's model gave, so its size is a lower limit. Stiff vibrations are the harmonic ones above 1300 cm⁻¹, of the atoms around the reacting bonds alone. A slab's gap and edges are those of the whole thin slab at its k-points, surface states and underside included, so they aren't the material's own. Those points omit Γ, so they can overstate even the slab's gap, and serve only to compare states. Where a molecule has no bound empty level, its LUMO is a state of its box. The dipole is the whole cell's, and is positive where its positive end is on top.", "in_order": [{"state": "the surface before the step", "is": "a minimum", "lengths_Å": {"N126–H128": 1.02}, "stiff_vibrations_per_cm": [1541, 3432, 3525], "bonded_neighbours_Å": {"N126": "H128 1.02, H127 1.02, Ga6 2.08, Ga1 2.09", "H128": "N126 1.02"}, "bader_charges_e": {"N126": -1.3, "H128": 0.4}, "gap_eV": {"r²SCAN+rVV10": 3.23, "HSE06-D3(BJ)": 4.12}, "band_edges_from_the_vacuum_eV": {"r²SCAN+rVV10": {"highest_filled": -6.6, "lowest_empty": -3.37}, "HSE06-D3(BJ)": {"highest_filled": -7.12, "lowest_empty": -3.0}}, "dipole_e_Å": 0.96}, {"state": "the arriving gas", "is": "a molecule of ZnC₄H₁₀", "lengths_Å": {"Zn129–C130": 1.93}, "bonded_neighbours_Å": {"Zn129": "C130 1.93, C137 1.93", "C130": "H136 1.10, H135 1.10, C131 1.53, Zn129 1.93"}, "bader_charges_e": {"Zn129": 0.78, "C130": -0.31}, "homo_lumo_gap_eV": {"r²SCAN+rVV10": 5.11, "HSE06-D3(BJ)": 5.47}}, {"state": "the adsorbed complex", "is": "a minimum off the path, the lowest that was found with the gas whole, which may lie at another site", "energy_eV": -0.79, "lengths_Å": {"Zn129–C130": 1.96, "Zn129–N126": 2.29, "H141–Ga1": 2.09}, "bonded_neighbours_Å": {"Ga1": "N13 1.90, N23 1.91, N16 1.91, C138 2.52", "N126": "H127 1.02, H128 1.02, Ga6 1.90, Zn129 2.29", "Zn129": "C130 1.96, C137 1.97, N126 2.29", "C130": "H136 1.10, H135 1.10, C131 1.53, Zn129 1.96", "H141": "C138 1.11"}, "bader_charges_e": {"Ga1": 1.63, "N126": -1.28, "Zn129": 0.86, "C130": -0.29, "H141": -0.07, "sum over the atoms from the gas": -0.02}, "gap_eV": {"r²SCAN+rVV10": 1.55, "HSE06-D3(BJ)": 2.41}, "dipole_e_Å": 0.62, "other_bonds_since_the_reactants": "Ga1–C138 formed, and Ga1–N126 parted"}, {"state": "the path's start", "is": "a minimum", "energy_eV": -2.49, "lengths_Å": {"Zn129–N126": 1.99, "C130–H128": 2.6, "Zn129–C130": 4.11, "N126–H128": 1.02}, "bonded_neighbours_Å": {"N126": "H127 1.02, H128 1.02, Ga6 1.98, Zn129 1.99", "H128": "N126 1.02", "Zn129": "H120 1.90, H125 1.92, C137 1.95, N126 1.99", "C130": "H136 1.09, H135 1.10, C131 1.53, Ga10 2.01"}, "bader_charges_e": {"N126": -1.28, "H128": 0.4, "Zn129": 0.92, "C130": -0.38, "sum over the atoms from the gas": 0.16}, "gap_eV": {"r²SCAN+rVV10": 3.02, "HSE06-D3(BJ)": 3.85}, "dipole_e_Å": 1.15, "other_bonds_since_the_reactants": "Ga10–C130, H120–Zn129 and H125–Zn129 formed, and Ga1–N126 parted"}, {"state": "the saddle", "is": "a saddle", "energy_eV": -0.87, "lengths_Å": {"Zn129–N126": 1.88, "C130–H128": 1.31, "Zn129–C130": 3.64, "N126–H128": 1.52}, "angles_deg": {"C130–Zn129–N126": 49, "H128–N126–Zn129": 105, "Zn129–C130–H128": 37, "N126–H128–C130": 160}, "imaginary_wavenumber_per_cm": 1071, "bonded_neighbours_Å": {"N126": "H127 1.02, Ga6 1.88, Zn129 1.88", "H128": "C130 1.31", "Zn129": "N126 1.88, C137 1.93", "C130": "H135 1.09, H136 1.11, H128 1.31, C131 1.54, Ga10 2.22"}, "bader_charges_e": {"N126": -1.4, "H128": 0.32, "Zn129": 0.91, "C130": -0.41}, "gap_eV": {"r²SCAN+rVV10": 2.78, "HSE06-D3(BJ)": 3.64}, "dipole_e_Å": 1.0, "other_bonds_since_the_reactants": "Ga10–C130 formed, and Ga1–N126 parted"}, {"state": "the path's end", "is": "a minimum", "energy_eV": -1.25, "lengths_Å": {"Zn129–N126": 1.83, "C130–H128": 1.1, "Zn129–C130": 3.87, "N126–H128": 2.51}, "bonded_neighbours_Å": {"N126": "H127 1.01, Zn129 1.83, Ga6 1.84", "H128": "C130 1.10", "Zn129": "N126 1.83, C137 1.93", "C130": "H135 1.09, H136 1.10, H128 1.10, C131 1.52"}, "bader_charges_e": {"N126": -1.46, "H128": 0.0, "Zn129": 0.91, "C130": -0.04}, "gap_eV": {"r²SCAN+rVV10": 2.25, "HSE06-D3(BJ)": 3.17}, "dipole_e_Å": 0.91, "other_bonds_since_the_reactants": "Ga1–N126 parted"}, {"state": "the surface after the step", "is": "a minimum", "lengths_Å": {"Zn129–N126": 1.83}, "bonded_neighbours_Å": {"N126": "H127 1.01, Ga6 1.83, Zn129 1.83", "Zn129": "N126 1.83, C137 1.92"}, "bader_charges_e": {"N126": -1.47, "Zn129": 0.91}, "gap_eV": {"r²SCAN+rVV10": 2.07, "HSE06-D3(BJ)": 2.98}, "band_edges_from_the_vacuum_eV": {"r²SCAN+rVV10": {"highest_filled": -5.91, "lowest_empty": -3.84}, "HSE06-D3(BJ)": {"highest_filled": -6.47, "lowest_empty": -3.49}}, "dipole_e_Å": 0.69, "other_bonds_since_the_reactants": "Ga1–N126 parted"}, {"state": "the leaving gas", "is": "a molecule of C₂H₆", "lengths_Å": {"C130–H128": 1.09}, "bonded_neighbours_Å": {"H128": "C130 1.09", "C130": "H136 1.09, H128 1.09, H135 1.09, C131 1.52"}, "bader_charges_e": {"H128": -0.02, "C130": 0.06}, "homo_lumo_gap_eV": {"r²SCAN+rVV10": 8.37, "HSE06-D3(BJ)": 8.78}}]}, "structures": {"about": "Positions in Å of the reacting groups and the atoms that hold them, with the vacuum along +z. The slab is periodic in its plane, so two bonded atoms may be printed a cell apart. The minima and saddles are r²SCAN+rVV10's.", "the path's start": "Ga6 3.65 3.19 16.38; Ga10 3.66 6.37 16.58; H120 0.95 4.62 17.99; H125 1.00 1.62 17.98; N126 3.46 3.12 18.35; H127 3.97 2.31 18.70; H128 3.95 3.92 18.74; Zn129 1.58 3.13 19.00; C130 3.87 6.51 18.57; C131 2.77 6.28 19.60; H132 3.09 6.62 20.59; H133 1.85 6.82 19.36; H134 2.49 5.23 19.72; H135 4.75 5.92 18.83; H136 4.21 7.54 18.68; C137 0.01 3.08 20.16; C138 -1.26 3.21 19.31; H139 -2.18 3.10 19.89; H140 -1.31 4.19 18.82; H141 -1.30 2.42 18.54; H142 -0.01 2.13 20.71; H143 0.04 3.88 20.90", "the saddle": "Ga6 3.65 3.21 16.44; Ga10 3.67 6.32 16.38; H120 0.83 4.63 18.03; H125 0.97 1.66 18.03; N126 3.50 3.61 18.27; H127 4.34 3.34 18.78; H128 3.61 5.12 18.20; Zn129 1.93 3.28 19.26; C130 3.76 6.36 18.59; C131 2.86 6.24 19.83; H132 2.96 7.13 20.47; H133 1.81 6.15 19.56; H134 3.14 5.37 20.43; H135 4.82 6.39 18.87; H136 3.56 7.38 18.23; C137 0.64 3.06 20.68; C138 0.13 4.37 21.29; H139 -0.64 4.19 22.05; H140 0.93 4.94 21.77; H141 -0.32 5.02 20.53; H142 -0.19 2.48 20.27; H143 1.08 2.43 21.46", "the path's end": "Ga6 3.64 3.15 16.50; Ga10 3.67 6.35 16.18; H120 0.89 4.69 18.05; H125 0.82 1.61 18.04; N126 3.51 2.95 18.32; H127 4.40 2.87 18.80; H128 3.68 5.46 18.31; Zn129 2.03 3.00 19.40; C130 3.72 6.43 18.83; C131 2.83 6.33 20.07; H132 2.88 7.26 20.65; H133 1.79 6.16 19.79; H134 3.16 5.51 20.71; H135 4.77 6.62 19.07; H136 3.37 7.28 18.24; C137 0.63 2.95 20.73; C138 -0.01 4.28 21.12; H139 -0.85 4.13 21.80; H140 0.70 4.94 21.61; H141 -0.40 4.82 20.25; H142 -0.13 2.27 20.33; H143 1.03 2.45 21.62"}, "notes_on_the_results": {"doubts": ["As relaxed, the surface differs from the surface as it was built and described: it has gained 1 Ga–N bond.", "As the surface before the step was relaxed, Ga1–N126 formed, so it may differ from its description.", "At the path's start Zn129–C130 parted already. No saddle was located for that, and one may lie higher.", "One of the potential's lowest adsorbed complexes reacted as DFT relaxed it, by this step or another, so there may be a way with no barrier, or a deeper well before the saddle.", "The barrier counts from a well 1.70 eV below the whole adsorbed gas, in which a ligand has passed to the surface (Ga10–C130 formed). It isn't that of a direct exchange."]}, "run_times": ["relaxations with the learned potential PET-MAD and D3(BJ) (128 atoms): 127 s on 8 vCPUs (AMD EPYC).", "search for the step's paths with the learned potential PET-MAD and D3(BJ) (143 atoms): 8,567 s on 16 vCPUs (AMD EPYC).", "r²SCAN+rVV10 relaxation in our DFT code, with the learned potential PET-MAD choosing the steps, 8 runs (128 to 143 atoms): 165 to 1,060 s each on 16 vCPUs (AMD EPYC, AMD EPYC 9755, Intel Xeon, Intel Xeon 6975P-C).", "r²SCAN+rVV10 single point in our DFT code, with a search for lower electronic states, 11 runs (128 to 143 atoms): 131 to 672 s each on 16 vCPUs (AMD EPYC, Intel Xeon).", "r²SCAN+rVV10 relaxation of a molecule in our DFT code, with the learned potential PET-MAD choosing the steps, 2 runs (8 to 15 atoms): 25 to 122 s each on 8 vCPUs (Intel Xeon).", "r²SCAN+rVV10 single point of a molecule in our DFT code, with a search for lower electronic states, 2 runs (8 to 15 atoms): 30 to 101 s each on 8 vCPUs (Intel Xeon).", "r²SCAN+rVV10 search for saddles and their ends in our DFT code, with the learned potential PET-MAD choosing the steps, 3 runs (143 atoms): 2,203 to 9,595 s each on 16 vCPUs (AMD EPYC, Intel Xeon, Intel Xeon 6975P-C).", "search for the lowest product with the learned potential PET-MAD and D3(BJ) (143 atoms): 511 s on 16 vCPUs (AMD EPYC).", "rev-vdW-DF2 single point in our DFT code, with a search for lower electronic states, 3 runs (128 to 143 atoms): 117 to 148 s each on 16 vCPUs (AMD EPYC, Intel Xeon).", "RPBE single point in our DFT code, with a search for lower electronic states, 3 runs (128 to 143 atoms): 81 to 129 s each on 16 vCPUs (AMD EPYC).", "HSE06-D3(BJ) single point in our DFT code, with a search for lower electronic states, 2 runs (135 to 143 atoms): 30 to 31 s each on one H100.", "ωB97M-V single point in our DFT code, with a search for lower electronic states, 2 runs (135 to 143 atoms): 83 to 90 s each on one H100.", "rev-vdW-DF2 single point of a molecule in our DFT code, with a search for lower electronic states, 2 runs (8 to 15 atoms): 22 to 45 s each on 8 vCPUs (AMD EPYC, Intel Xeon).", "RPBE single point of a molecule in our DFT code, with a search for lower electronic states, 2 runs (8 to 15 atoms): 12 to 30 s each on 8 vCPUs (AMD EPYC, Intel Xeon).", "HSE06-D3(BJ) single point of a molecule in our DFT code, with a search for lower electronic states, 2 runs (8 to 15 atoms): 31 to 60 s each on 8 vCPUs (AMD EPYC, Intel Xeon).", "ωB97M-V single point of a molecule in our DFT code, with a search for lower electronic states, 2 runs (8 to 15 atoms): 126 to 198 s each on 8 vCPUs (AMD EPYC, Intel Xeon).", "HSE06-D3(BJ) single point in our DFT code, with a search for lower electronic states (128 atoms): 25 s on one H200.", "ωB97M-V single point in our DFT code, with a search for lower electronic states (128 atoms): 73 s on one H200.", "rev-vdW-DF2 single points on 4 structures in our DFT code, with a search for lower electronic states (143 atoms): 1,069 s on 16 vCPUs (Intel Xeon).", "RPBE single points on 4 structures in our DFT code, with a search for lower electronic states (143 atoms): 725 s on 16 vCPUs (Intel Xeon).", "HSE06-D3(BJ) single points on 4 structures in our DFT code, with a search for lower electronic states (143 atoms): 119 s on one H100.", "ωB97M-V single points on 4 structures in our DFT code, with a search for lower electronic states (143 atoms): 306 s on one H100.", "r²SCAN+rVV10 force constants by finite differences in our DFT code, 6 runs (128 to 143 atoms): 371 to 12,367 s each on 16 vCPUs (AMD EPYC, Intel Xeon).", "r²SCAN+rVV10 force constants by finite differences in our DFT code, 2 runs (8 to 15 atoms): 353 to 745 s each on 8 vCPUs (Intel Xeon)."]}